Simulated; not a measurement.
{"formula": "Mg3AuBi", "space_group": "P2_1/m", "property": "Bader charges", "method": {"name": "r²SCAN, with Bader's analysis of the density", "program": "our DFT code", "known_error": "In our tests on over 100 crystals, our DFT code's and VASP's mean charges of an element differed by 0.01 e in the median, and by about 0.3 e at most, in perchlorates, where our DFT code's match a calculation with all the electrons."}, "notes": ["Sites are numbered by element in the order of the structure's list, and are given only where an element's atoms differ by 0.05 e or more.", "A Bader charge is not an oxidation state: in a salt it's usually smaller, and in an alloy it also counts how the atoms share the space.", "Our own script averages the atoms' charges, and gives any maximum of the density on a bond between two like atoms of a non-metal or metalloid to those atoms.", "Electrons between the atoms, as in an electride, count as an atom's unless the density has a maximum there.", "The values leave out spin–orbit coupling."], "structure": {"cell": {"a": 7.361, "b": 4.397, "c": 7.717, "beta": 110.82}, "sites": [["Mg", "2e", 0.021, 0.25, 0.2197], ["Mg", "2e", 0.3301, 0.25, 0.9539], ["Mg", "2e", 0.6815, 0.25, 0.3877], ["Au", "2e", 0.0807, 0.25, 0.6176], ["Bi", "2e", 0.667, 0.25, 0.7865]], "relaxed_in": "r²SCAN", "starting_structure": "a calculated one from the Alexandria database"}, "values": {"mean_charges_e": {"Mg": 1.5, "Au": -2.24, "Bi": -2.26}, "charges_of_unlike_sites_e": {"Mg1": 1.52, "Mg2": 1.46, "Mg3": 1.52}, "mean_basin_volumes_Å3": {"Mg": 8.0, "Au": 37.5, "Bi": 55.1}}, "ground_state": {"method": "r²SCAN", "program": "our DFT code", "energy_above_hull_meV_per_atom": 94, "magnetic_order": "none"}, "run_times": {"this_property": ["Our DFT code, r²SCAN single point with Bader charges (10 atoms, 384 k-points): 14 s on 16 vCPUs (AMD EPYC)."]}}